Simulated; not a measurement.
{"film": "amorphous In–Ga oxide (In:Ga = 1:1)", "defect": "one H in an oxygen vacancy", "method": "Plane-wave PAW DFT in VASP 6.6.1, with the potentials In_d, Ga_d_GW, Zn, O and H, at 450 eV, in a periodic amorphous cell of about 72 metal atoms, made self-consistent at the one k-point (¼, ¼, ¼). Each run begins with a rough one in PBEsol, which in a charged cell gives a BRMIX warning, as it starts from neutral atoms. Every run is a single point at a structure that r²SCAN relaxed in our DFT code, in a cell that a learned potential had quenched. A defect's structure is a minimum from a search about one site. It needn't be the lowest there, nor its charge the stable one. The cell has one defect for about 100 O, and a uniform background cancels any charge. Its O are matched to the perfect film's by the least movement, which also names any vacant site, and a distance from the defect is from the nearest of that site and its H. r²SCAN and LAK are meta-GGAs, and HSE06 is a screened hybrid. A shift is a core electron's binding energy, as XPS sees it, less its element's mean in the perfect cell. An initial-state shift has no hole, and is that of the depth of r²SCAN's 1s level, for the metals too. A shift with the hole comes from the cost in total energy of taking an electron from one atom's O 1s, In 3d, Ga 2p or Zn 2p shell and out of the cell, while the valence electrons relax, without spin, and the atoms and the other core electrons are held. That cost less the 1s level's depth is set against its mean over eight O, or two atoms of that metal, drawn at random from the perfect cell, and the difference is added to the initial-state shift. A defect's cell is aligned with the perfect one on the levels of the half of the atoms that lie furthest from the defect. The atoms described are any hydroxyl's O, the nearest metal to any H on metal and, where electrons are trapped, the nearby metal or pair of metals whose spheres gain most s electrons in r²SCAN. Beside an H, those must also match the metals that hold the electrons in our DFT code. If that leaves no O or no metal, the most changed one is added, which is that within 4 Å whose 1s level the defect moves most, up or down. In, Ga and Zn count as bonded to O within 2.65, 2.35 and 2.5 Å, and to H within 2.45, 2.2 and 2.25, and H to O within 1.3.", "film's_making": "The film is modelled by 8 cubic, periodic and stoichiometric cells of 180 atoms, with no surface and no hydrogen of their own. A learned potential cooled each from a melt, at 10 K/ps from 1,900 to 700 K, at no pressure. r²SCAN relaxed the cells to zero pressure, though a cube keeps a shear stress of about 1 GPa, and aged them: it put a vacancy (neutral, and +2) or a proton at each O, or a hydride beside each metal atom, relaxed, undid that and relaxed again, and kept any form that was over 0.04 eV lower with no O–O or metal–metal bond. A wider search can still find lower ones. A sputtered or ALD film isn't made so, and its structure may differ.", "known_errors": "An initial-state shift can have the wrong sign beside a defect: in our first 450 or so defects, r²SCAN's hole added 0.4 to 1.0 eV at a hydroxyl, and took 0.3 to 1.0 eV from a metal with trapped electrons, 0.2 ± 0.1 from a hydride's metal and 0.1 ± 0.2 from an O beside a vacancy. Beside a charged defect that was alone, with no free carriers, the shifts would be roughly 0.2 eV higher for each positive charge and lower for each negative one, which can be 100% of them, and that isn't added. The few drawn atoms leave the zero of the shifts with a hole unsure by about 0.04 eV, or 8% of a shift of 0.5 eV. In five defects' cells, a cutoff of 600 eV or four k-points moved r²SCAN's shifts by at most 0.01 eV, or 2% of their mean size. Between gases, such shifts were within about 5% of those of PySCF with all electrons, though each metal had only two or three gases. No larger cell was tried, and no second code has repeated a film.", "lab_check": "Against hydroxyls' measured O 1s shifts in eight crystalline hydroxides and oxyhydroxides, r²SCAN's were 14% (0.16 eV) off on average, mostly too small, which passes our bar of 25%. LAK's and HSE06's were 12% off. In amorphous InGaZnO₄, ZnGa₂O₄ and ZnAl₂O₄, seven separations of O 1s from a metal's line, less the same in that metal's own oxide, were 92% (0.23 eV) off in r²SCAN, which misses that bar, though the sources themselves scatter by 0.1 to 0.3 eV. The shifts of metal–metal bonds in GaSe and InSe had the right sign and were 33% too small, but are too few for a test. No shift at a vacancy or a hydride was checked.", "series": "XPS shifts: single H atoms in oxygen vacancies in amorphous In–Ga oxide (In:Ga = 1:1)", "cell": {"name": "cell 5, site 122", "atoms_with_no_defect": "In36 Ga36 O108", "side_Å": 13.21, "film's_density_g/cm³": 6.02}, "charge": "−1", "hydrogen_is": "H on metal", "metals_about_the_vacant_site_in_the_perfect_film": "In2Ga2", "atoms_within_4_Å_of_the_defect_or_described_below,_by_their_numbers_in_this_cell,_xyz_in_Å": "the vacant site: -0.42 0.10 -0.53; H 179: 0.00 0.00 0.00; In 32: 1.69 0.53 0.20; Ga 66: -1.54 1.70 -1.67; Ga 45: -0.26 -1.39 -2.49; O 84: -1.73 -0.38 -2.78; In 25: -2.32 0.33 1.33; O 81: -2.89 1.29 -0.38; O 95: 1.19 -0.38 -2.72; Ga 42: 0.71 1.57 -2.64; O 87: 1.52 -0.13 2.41; O 76: -1.00 1.68 2.12; O 152: 0.29 -2.67 -1.13; O 116: -1.95 -1.66 1.55; O 154: 2.87 -1.23 -0.14; O 125: 2.13 1.82 -1.44; O 86: -1.14 3.18 -0.41; O 88: 0.68 -2.94 1.45; In 15: -1.27 -3.11 0.29; Ga 38: 0.75 -1.72 2.90; Ga 64: 2.00 -2.83 -0.02; O 112: 2.84 2.05 1.25; O 161: -2.82 -2.89 -1.25", "about_this_form": ["In r²SCAN this form's highest filled level lies over the conduction edge or within 0.3 eV of it, so in a larger cell the band may take its electrons.", "Its H is bonded as at charge +1, and metals nearby trap the two further electrons. Except in Ga-rich films with no In, such forms nearly always lie over their site's form at +1 in HSE06, even with the Fermi level at the conduction edge."], "atoms": [{"line": "O 1s of atom 125", "is": "the most changed O within 4 Å", "neighbours_(and_how_many_O_each_metal_has)": "Ga at 1.88 Å (4 O), In at 2.10 Å (6 O), In at 2.13 Å (4 O)", "from_the_defect_Å": 3.15, "in_the_perfect_film": "Ga at 1.79 Å (4 O), In at 2.11 Å (5 O), In at 2.12 Å (6 O)", "moved_from_there_Å": 0.22, "initial-state_shift_in_r²SCAN_eV": -0.7, "of_which_the_change_from_the_perfect_film_eV": -0.49, "shift_with_the_hole_eV": {"r²SCAN": -0.85, "LAK": -0.88, "HSE06": -0.91}}, {"line": "In 3d of atom 32", "is": "the nearest metal to an H on metal", "neighbours": "O at 2.13, 2.15, 2.18 and 2.31 Å; H at 1.78 Å; nearest metal Ga at 3.18 Å", "from_the_defect_Å": 1.78, "in_the_perfect_film": "O at 2.11, 2.16, 2.18, 2.18 and 2.18 Å; nearest metal In at 3.28 Å", "moved_from_there_Å": 0.19, "initial-state_shift_in_r²SCAN_eV": 0.12, "of_which_the_change_from_the_perfect_film_eV": -0.24, "shift_with_the_hole_eV": {"r²SCAN": -0.09, "LAK": -0.09, "HSE06": -0.11}}, {"line": "Ga 2p of atom 66", "is": "a metal with a share of the trapped electrons", "neighbours": "O at 1.91, 1.93 and 1.98 Å; nearest metal Ga at 2.45 Å", "from_the_defect_Å": 2.26, "in_the_perfect_film": "O at 1.90, 1.91, 1.91, 2.01 and 2.04 Å; nearest metal In at 2.99 Å", "moved_from_there_Å": 0.31, "s_electrons_gained_in_r²SCAN": 0.14, "initial-state_shift_in_r²SCAN_eV": -0.48, "of_which_the_change_from_the_perfect_film_eV": -0.35, "shift_with_the_hole_eV": {"r²SCAN": -1.02, "LAK": -1.03, "HSE06": -1.11}}, {"line": "Ga 2p of atom 42", "is": "a metal with a share of the trapped electrons", "neighbours": "O at 1.88, 1.93, 2.01 and 2.31 Å; nearest metal Ga at 2.45 Å", "from_the_defect_Å": 2.81, "in_the_perfect_film": "O at 1.79, 1.83, 1.85 and 1.89 Å; nearest metal In at 2.87 Å", "moved_from_there_Å": 1.34, "s_electrons_gained_in_r²SCAN": 0.07, "initial-state_shift_in_r²SCAN_eV": -0.67, "of_which_the_change_from_the_perfect_film_eV": -0.37, "shift_with_the_hole_eV": {"r²SCAN": -1.23, "LAK": -1.24, "HSE06": -1.33}}], "other_atoms_within_4_Å": {"columns": "the atom (and its neighbours), its distance from the defect in Å, its initial-state shift in r²SCAN, and the change in that from the perfect film, in eV", "rows": ["Ga 45 (4 O, was 5 O) 2.47 0.15 0.06", "O 84 (Ga2, was Ga3) 2.64 -0.21 -0.37", "In 25 (5 O) 2.67 -0.13 -0.04", "O 81 (InGa2) 2.74 -0.20 -0.17", "O 95 (InGa2) 2.77 -0.22 -0.30", "O 87 (In3Ga) 2.85 -0.07 -0.26", "O 76 (In3) 2.88 -0.51 -0.15", "O 152 (InGa3) 2.91 0.84 0.20", "O 116 (In3) 3.00 -0.30 -0.11", "O 154 (In2Ga) 3.13 -0.14 -0.07", "O 86 (In2Ga) 3.17 -1.07 -0.22", "O 88 (In2Ga2) 3.35 0.54 0.09", "In 15 (5 O) 3.38 0.20 0.04", "Ga 38 (4 O) 3.45 0.25 -0.06", "Ga 64 (5 O) 3.47 0.34 0.09", "O 112 (In3Ga) 3.72 -0.12 0.00", "O 161 (In2Ga) 3.90 0.26 0.01"]}, "initial-state_shifts_in_r²SCAN_of_the_cell's_107_O": {"mean_change_from_the_perfect_film_of_the_13_within_4_Å_eV": -0.14, "greatest_eV": {"here": 0.95, "at_the_same_sites_in_the_perfect_film": 0.98}, "number_over_+0.8_eV": {"here": 3, "at_the_same_sites_in_the_perfect_film": 2}}, "rough_addition_to_the_shifts_beside_the_defect_if_it_were_alone,_with_no_background_or_free_carriers,_as_a_point_charge_in_the_film's_calculated_static_permittivity_eV": -0.2, "mean_seconds_for_one_hole_on_16_vCPUs,_with_the_last_two_starting_from_r²SCAN's_orbitals": {"the start in PBEsol": 282, "r²SCAN": 464, "LAK": 615, "HSE06": 2761}, "run_times": ["r²SCAN ground state, with core levels and field gradients, in VASP, 2 runs (180 atoms): 792 to 874 s each on 16 vCPUs (AMD EPYC, Intel Xeon).", "single points with a core hole in r²SCAN, then LAK, then HSE06, in VASP, 4 runs (180 atoms): 3,363 to 4,868 s each on 16 vCPUs (AMD EPYC, Intel Xeon).", "LAK ground state, with core levels and field gradients, in VASP (180 atoms): 1,036 s on 16 vCPUs (AMD EPYC).", "HSE06 ground state, with core levels and field gradients, in VASP (180 atoms): 2,280 s on 16 vCPUs (AMD EPYC)."]}